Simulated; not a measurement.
{"formula": "Cu6Zn8Ga", "space_group": "R-3", "property": "electric field gradients and quadrupole couplings", "method": {"name": "r²SCAN", "program": "dft", "known_error": "In our tests on 74 crystals, 83 quadrupole couplings of various elements lay typically 10% from the measured ones, and within 25% four times in five, though small ones can be far off."}, "notes": ["The gradients are for atoms at rest. Vzz is the tensor's principal value of largest size. A coupling is the size of eQVzz/h, for the isotope's tabulated quadrupole moment Q (Stone, IAEA, INDC(NDS)-0833, 2021). A site's number counts its element's sites in the structure's order."], "caution": "Some of these results are doubtful; see the notes after them.", "values": {"sites": {"Cu": {"Vzz_1e21_V_per_m2": -1.41, "asymmetry": 0.22, "Vzz_axis": "along c (towards a neighbouring Zn)", "isotope": "63Cu", "quadrupole_coupling_size_MHz": 7.49, "highest_NQR_line_MHz": 3.78}, "Zn1": {"Vzz_1e21_V_per_m2": 7.82, "asymmetry": 0.0, "isotope": "67Zn", "quadrupole_coupling_size_MHz": 23.1, "highest_NQR_line_MHz": 6.92}, "Zn2": {"Vzz_1e21_V_per_m2": -4.77, "asymmetry": 0.13, "isotope": "67Zn", "quadrupole_coupling_size_MHz": 14.1, "highest_NQR_line_MHz": 4.21}, "Ga": {"Vzz_1e21_V_per_m2": 12.8, "asymmetry": 0.0, "isotope": "69Ga", "quadrupole_coupling_size_MHz": 52.9, "highest_NQR_line_MHz": 26.4}}}, "structure": {"cell": {"a": 7.038, "c": 14.88}, "sites": [["Cu", "18f", -0.0015, 0.3321, 0.9546], ["Zn", "6c", 0, 0, 0.3306], ["Zn", "18f", 0.0011, 0.6621, 0.8777], ["Ga", "3a", 0, 0, 0]], "relaxed_in": "r²SCAN", "starting_structure": "a calculated one from the Alexandria database"}, "ground_state": {"method": "r²SCAN", "program": "dft", "energy_above_hull_meV_per_atom": 70, "magnetic_order": "none"}, "notes_on_the_results": {"notes": ["At Cu, a coarser mesh of k-points changes the gradient by 8%.", "By Löwdin's projections, Cu's d orbitals hold 9.80 electrons, and dxy + dx²−y² − (dxz + dyz)/2 − dz² is −0.01, with z along the axis of Vzz. These counts move charge from anions to cations, so they compare only between sites with like neighbours, and to about 0.03 electron. A positive imbalance makes Vzz more positive, but uneven p orbitals, which aren't counted, often outweigh it.", "At Zn1, Zn2 and Ga, a coarser mesh of k-points may change the gradient by up to a quarter, or by 0.04 × 10²¹ V/m² where it is small."]}, "run_times": {"this_property": ["r²SCAN single point with electric field gradients, 2 runs (15 atoms): 21 s (484 k-points) and 25 s (10×10×10 k-mesh) on 16 vCPUs.", "r²SCAN single point (15 atoms, 484 k-points): 14 s on 16 vCPUs (AMD EPYC).", "Together these used 16 vCPU-minutes."]}}